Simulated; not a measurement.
{"formula": "ScMg3Ag", "space_group": "Pnma", "property": "magnetic ground state among collinear orders", "method": {"name": "r²SCAN", "program": "dft", "known_error": "On metals with no moment on V to Ni or in an f shell in our tests, it told rightly whether a magnet has a net moment or is an antiferromagnet in 4 of 7, gave moments to 7 of 18 that have no magnetic order, and made weak magnets' moments several times too large. Its competing phases and elements may have used any of our builds. Put on one zero, their energies agreed within 0.13 meV per atom in nine of ten, but about one magnetic run in fifty ended in another state."}, "notes": ["The moments are spins alone, and a site's is that within a sphere whose radius is about 0.4 of its atom's shortest bond.", "The polarisation is averaged over about 0.1 eV."], "caution": "Some of these results are doubtful; see the notes after them.", "structure": {"cell": {"a": 9.689, "b": 3.303, "c": 13.363}, "sites": [["Sc", "4c", 0.1488, 0.25, 0.0286], ["Mg", "4c", 0.0903, 0.25, 0.4292], ["Mg", "4c", 0.3684, 0.25, 0.3199], ["Mg", "4c", 0.3828, 0.25, 0.7368], ["Ag", "4c", 0.1341, 0.25, 0.6372]], "relaxed_in": "r²SCAN", "starting_structure": "a calculated one from the Alexandria database"}, "values": {"magnetic_order": "ferromagnetic", "kind_of_order_is_decided_in_this_method": false, "net_moment_μB_per_formula_unit": 0.46, "magnetisation_T": 0.051, "site_moments_μB": {"Sc": 0.26}, "spin_polarisation_at_fermi_level_percent": 9, "list_of_orders": [{"order": "parallel spins", "energy_meV_per_magnetic_atom": 0}, {"order": "spins opposed in all of the Sc–Sc pairs at 7.04 Å and half at 7.16 Å", "energy_meV_per_magnetic_atom": 3.6}, {"order": "spins opposed in none of the Sc–Sc pairs at 7.04 Å and half at 7.16 Å", "energy_meV_per_magnetic_atom": 6.2}, {"order": "spins opposed in none of the Sc–Sc pairs at 7.04 Å and all at 7.16 Å", "energy_meV_per_magnetic_atom": 10.3}]}, "ground_state": {"method": "r²SCAN", "program": "dft", "energy_above_hull_meV_per_atom": 37}, "notes_on_the_results": {"notes": ["By their coarse meshes of k-points, the list's energies can be several meV off.", "The magnetic order is undecided, since the lowest states are too close to rank with confidence. One of them has opposed spins and no net moment, and the values are for another. DFT often gives a metal weak moments that the real one lacks, so this one's may not be real.", "No state is clearly lower than this one, of those found from 12 collinear starts. The list's distances and energies, per Sc, are from rougher runs with fewer k-points, on the structure relaxed from parallel spins. With the full k-points, and relaxed only where that promised a gain, the best other state lies 0.9 meV per Sc higher. The list leaves out the state without moments, which lies at +13.6. One rougher run, whose opposed spins are slight within the atomic spheres, ended 1.9 meV per Sc above parallel spins, and isn't counted among the other states."]}}